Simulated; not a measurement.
{"formula": "Hf2Zr3In", "space_group": "Pmc2_1", "property": "orbital make-up of the electronic states", "method": {"name": "r²SCAN, with Löwdin's projections of the states", "program": "our DFT code", "known_error": "In our tests on 61 crystals, our DFT code and VASP agreed within 0.05 eV on a centre and 1 point on a share nine times in ten, but another choice of orbitals often changes a share by 10 to 60% of itself, and typically moves a centre by 0.1 eV, or by 0.3 for an early metal's d and 0.7 for a metal's p."}, "notes": ["Our DFT code projects the states on free atoms' orbitals, made orthogonal by Löwdin's method, and our own script averages over energy, so counts and shares are approximate.", "A shell's centre is the mean energy of the middle 80% of its filled states, over all its element's atoms, and its marks are the means around their 10% and 90% points. Its count includes its share of the bonds, so a formally empty shell has one too.", "Energies are from the Fermi level, and states are counted down to −17 eV. A shell may have gaps between its marks, so its centre is a mean and needn't be a level. Weight in a distant band can pull a mark far out, and the centre too.", "Densities of states are of both spins, and are converged to about 5%, except beside narrow peaks and in dips. Those at the Fermi level are averaged over about 0.1 eV, so beside a steep edge they take in its tail.", "The rest of the states lies in shells that aren't named, such as most elements' outer s, or in no orbital, as between the atoms. Most metals' empty p shells aren't projected on, so their neighbours' counts and shares take in part of that weight.", "These states are calculated without spin–orbit coupling, which would split Hf 5d and In 5p."], "structure": {"cell": {"a": 5.175, "b": 9.407, "c": 5.605}, "sites": [["Hf", "2a", 0, 0.0857, 0], ["Hf", "2b", 0.5, 0.2545, 0.1498], ["Zr", "2a", 0, 0.2437, 0.5004], ["Zr", "2a", 0, 0.4291, 0.9432], ["Zr", "2b", 0.5, 0.0819, 0.6772], ["In", "2b", 0.5, 0.4158, 0.6338]], "relaxed_in": "r²SCAN", "starting_structure": "a calculated one from the Alexandria database"}, "values": {"filled_shells": {"Hf 5d": {"electrons_per_atom": 2.9, "centre_eV": -1.65, "lower_mark_eV": -3.3, "upper_mark_eV": -0.5}, "Zr 4d": {"electrons_per_atom": 3.1, "centre_eV": -1.57, "lower_mark_eV": -3.4, "upper_mark_eV": -0.5}, "In 5s": {"electrons_per_atom": 1.1, "centre_eV": -6.15, "lower_mark_eV": -7.7, "upper_mark_eV": -2.8}, "In 5p": {"electrons_per_atom": 2.4, "centre_eV": -2.54, "lower_mark_eV": -5.4, "upper_mark_eV": -0.7}}, "states_at_the_fermi_level_per_eV_per_atom": 0.93, "mean_states_per_eV_per_atom_in_ranges_from_the_fermi_level": {"−1.5 to 0 eV": 1.03, "−0.3 to 0 eV": 0.53, "0 to 0.3 eV": 1.2, "0 to 1.5 eV": 1.18}, "shares_at_the_fermi_level_percent": {"Zr 4d": 51, "Hf 5d": 35, "In 5p": 5, "the rest": 9}, "states_at_the_fermi_level_per_eV_per_atom_of_its_element": {"Hf 5d": 0.96, "Zr 4d": 0.95, "In 5s": 0.024, "In 5p": 0.25}}, "ground_state": {"method": "r²SCAN", "program": "our DFT code", "energy_above_hull_meV_per_atom": 85, "magnetic_order": "none"}, "notes_on_the_results": {"notes": ["Within 1.5 eV of the Fermi level the density of states, per eV and atom and averaged over about 0.1 eV, is highest (1.37) at −1.05 eV. It stays above half of that from −2.63 to −0.38 eV, which reaches beyond those 1.5 eV. Within 1.5 eV of the Fermi level it is lowest (0.42) at −0.25 eV."]}, "run_times": {"this_property": ["Our DFT code, r²SCAN single point with density of states (12 atoms, 196 k-points, 1,092-point k-mesh for the density of states): 2.1 min on 16 vCPUs (Intel Xeon)."]}}